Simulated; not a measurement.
{"formula": "CaGa6Al2", "space_group": "Immm", "property": "orbital make-up of the electronic states", "method": {"name": "r²SCAN, with Löwdin's projections of the states", "program": "our DFT code", "known_error": "In our tests on 61 crystals, our DFT code and VASP agreed within 0.05 eV on a centre and 1 point on a share nine times in ten, but another choice of orbitals often changes a share by 10 to 60% of itself, and typically moves a centre by 0.1 eV, or by 0.3 for an early metal's d and 0.7 for a metal's p."}, "notes": ["Our DFT code projects the states on free atoms' orbitals, made orthogonal by Löwdin's method, and our own script averages over energy, so counts and shares are approximate.", "A shell's centre is the mean energy of the middle 80% of its filled states, over all its element's atoms, and its marks are the means around their 10% and 90% points. Its count includes its share of the bonds, so a formally empty shell has one too.", "Energies are from the Fermi level, and states are counted down to −17 eV. A shell may have gaps between its marks, so its centre is a mean and needn't be a level. Weight in a distant band can pull a mark far out, and the centre too.", "Densities of states are of both spins, and are converged to about 5%, except beside narrow peaks and in dips. Those at the Fermi level are averaged over about 0.1 eV, so beside a steep edge they take in its tail.", "The rest of the states lies in shells that aren't named, such as most elements' outer s, or in no orbital, as between the atoms. Most metals' empty p shells aren't projected on, so their neighbours' counts and shares take in part of that weight.", "The empty d shell of Ca is projected on for the shares, and not for the counts.", "The d shell of Ca is wide enough to take in part of the neighbours' states, so its weight at the Fermi level can be too high."], "structure": {"cell": {"a": 4.025, "b": 7.224, "c": 12.076}, "sites": [["Ca", "2a", 0, 0, 0], ["Ga", "4h", 0, 0.1794, 0.5], ["Ga", "8l", 0, 0.3161, 0.3037], ["Al", "4j", 0.5, 0, 0.3866]], "relaxed_in": "r²SCAN", "starting_structure": "a calculated one from the Alexandria database"}, "values": {"filled_shells": {"Ga 4s": {"electrons_per_atom": 1.1, "centre_eV": -6.55, "lower_mark_eV": -10.2, "upper_mark_eV": -1.8}, "Ga 4p": {"electrons_per_atom": 2.3, "centre_eV": -3.6, "lower_mark_eV": -8.3, "upper_mark_eV": -0.8}, "Al 3p": {"electrons_per_atom": 1.8, "centre_eV": -4.99, "lower_mark_eV": -9.6, "upper_mark_eV": -1.2}}, "states_at_the_fermi_level_per_eV_per_atom": 0.28, "mean_states_per_eV_per_atom_in_ranges_from_the_fermi_level": {"−1.5 to 0 eV": 0.34, "−0.3 to 0 eV": 0.31, "0 to 0.3 eV": 0.28, "0 to 1.5 eV": 0.34}, "shares_at_the_fermi_level_percent": {"Ga 4p": 53, "Ga 4s": 15, "Al 3p": 9, "Ca 3d": 9, "the rest": 15}, "states_at_the_fermi_level_per_eV_per_atom_of_its_element": {"Ca 3d": 0.22, "Ga 4s": 0.063, "Ga 4p": 0.22, "Al 3p": 0.12}}, "ground_state": {"method": "r²SCAN", "program": "our DFT code", "energy_above_hull_meV_per_atom": 105, "magnetic_order": "none"}, "notes_on_the_results": {"notes": ["Within 1.5 eV of the Fermi level the density of states, per eV and atom and averaged over about 0.1 eV, is highest (0.49) at the upper end of that range. Within 1.5 eV of the Fermi level it is lowest (0.27) at +0.20 eV."]}, "run_times": {"this_property": ["Our DFT code, r²SCAN single point with density of states, 2 runs (9 atoms, 9×9×9 k-mesh, 17×17×17 k-mesh for the density of states): 30 to 89 s each on 16 vCPUs.", "Of these, the runs added for the analysis of the shells (methods run: r²SCAN) used 24 vCPU-minutes.", "Of these, the runs added for the analysis of the Fermi level (methods run: r²SCAN) used 8.0 vCPU-minutes.", "A calculation may also rest on runs that weren't added for it."]}}